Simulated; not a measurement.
{"series": "the Ti 2p line of Ti that is bonded to three N and three O at an interface, from that of the TiN electrode there, by the stack", "what_changes": "the stack, and the atom's own place and strain", "about": "These values are gathered from the members' own records, and the series may have further members that aren't given here. A pair of members is compared in the methods that have both. The methods disagree on it if two put it in opposite orders, each by more than any stated margin, and it's otherwise too close to tell if one is within that margin. Signs are counted likewise. A percentage is null where the mean size is within the margin. Agreement between methods doesn't show that they're right.", "quantities": [{"quantity": "its shift, in eV", "methods_and_checks": ["XPS binding energies by ΔSCF in VASP 6.6.1, with plane waves to 420 eV and PAW potentials, in the meta-GGA r²SCAN, the meta-GGA LAK and the GGA PBEsol, each self-consistent. A binding energy is the total energy with one core electron taken from one atom, less the ground state's, with the atoms held. The valence electrons relax about the hole. The hole is spherical and has no spin, and the other core electrons are frozen, so there are no multiplets, spin–orbit splittings, satellites or widths. The structures were relaxed beforehand in our DFT code's r²SCAN. The runs have the one k-point (¼, ¼, 0), 0.2 eV of Gaussian smearing and no spin. The electron goes to the Fermi level, so the cell stays neutral. The hole's periodic images are removed by this study's own model of a Gaussian charge between grounded plates, with the oxide's calculated optical permittivity. The metal's electrons screen the hole, partly on its own atom, whose gain is counted in the bands within about 1 eV of the Fermi level. Holes are made only in the metal and within about 5.5 Å of it, since in so small a cell a further one and its images can pull the oxide's conduction band down to the Fermi level. Each binding energy is calculated as a difference from the same line in a gas, and put on an absolute scale by the measured Ti 2p₃/₂ at 465.4 eV in TiCl₄ (as given in Kahk, Faraday Discuss., 236, 364, 2022). A shift uses no measured value. Against measurements, this study's HSE06 values (r²SCAN's at metals) were off on average by 0.32 eV (28.4%) in 55 shifts of atoms at interfaces or defects (with the right sign in 50 of the 51 of 0.3 eV or more), 0.33 eV (12.1%) in 16 shifts between layers (with the right sign in 16 of the 16 of 0.3 eV or more) and 0.42 eV (42% of a typical shift of 1 eV) in 38 lines counted from another element's or from a metal's Fermi level. Our marks are 25% with nine right signs in ten for each of the first two groups, and 0.5 eV for the third. By those, the first misses. Without GeO₂'s values, whose miss led us to change Ge's PAW file, the first group was 0.29 eV (26.6%) off, and the first misses. 49 more measured values have no calculated one. A measured peak's assignment to a bonding is itself often inferred, and some were measured on another shell, as Ga's and Ge's 3d. As a test of the frozen core, HSE06's shifts between gas molecules were set against all-electron ΔSCF in PySCF: Ti 2p was, in one shift, 0.29 eV (7%) too large. Each value is one atom's, in one small model, and atoms of one bonding differ by a few tenths of an eV in a glass. The core is frozen but for the hole."], "members": [{"member": "Ti11 in a stack of monoclinic HfO₂(001) between TiN(111) electrodes, in the electrode's outer plane at interface 2", "r²SCAN": -0.17, "LAK": -0.18, "PBEsol": -0.14}, {"member": "Ti130 in a stack of orthorhombic Hf₀.₅Zr₀.₅O₂ between TiN(111) electrodes, in the electrode's outer plane at interface 1", "r²SCAN": -0.08, "LAK": -0.08, "PBEsol": -0.06}, {"member": "Ti19 in a stack of orthorhombic Hf₀.₅Zr₀.₅O₂ between TiN(111) electrodes with 5.6 more O per nm², in the electrode's outer plane at interface 2", "note": "The oxide's first layer at interface 1 is polarised the other way, which makes a head-to-head wall about 5 Å in, with an extra O atom. The Zr atoms at the head-to-head wall can trap electrons, which then count in the charge state of a defect beside them.", "r²SCAN": -0.04, "LAK": -0.06, "PBEsol": -0.02}, {"member": "Ti97 in a stack of amorphous HfO₂ between TiN(111) electrodes with 5.2 more O per nm², in the electrode's outer plane at interface 1", "note": "The Ti-ended electrode has taken more than the further oxygen, and has left three or four neutral O vacancies through the film, so this oxide is reduced, and most of its inner sites lie near one. ", "r²SCAN": -0.15, "LAK": -0.18, "PBEsol": -0.12}], "agreement": {"margin": 0.1, "all methods": {"on_each_member's_sign": {"agree": 2, "disagree": 0, "too_close_to_tell": 2}, "on_each_pair's_order": {"agree": 1, "disagree": 0, "too_close_to_tell": 5}}, "LAK against r²SCAN": {"on_each_member's_sign": {"agree": 2, "disagree": 0, "too_close_to_tell": 2}, "on_each_pair's_order": {"agree": 2, "disagree": 0, "too_close_to_tell": 4}, "mean_difference": -0.015, "mean_absolute_difference_as_percent_of_the_mean_size": 13.6, "mean_absolute_difference_in_changes_between_members_as_percent_of_their_mean_size": null}, "PBEsol against r²SCAN": {"on_each_member's_sign": {"agree": 2, "disagree": 0, "too_close_to_tell": 2}, "on_each_pair's_order": {"agree": 1, "disagree": 0, "too_close_to_tell": 5}, "mean_difference": 0.025, "mean_absolute_difference_as_percent_of_the_mean_size": 22.7, "mean_absolute_difference_in_changes_between_members_as_percent_of_their_mean_size": null}}}]}